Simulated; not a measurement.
{"formula": "Tm3Cu4Sn4", "space_group": "Immm", "property": "plasma frequency and Fermi velocity", "method": {"name": "r²SCAN", "program": "Our DFT code and BoltzTraP2 26.3.1", "known_error": "In our tests on 28 metals, its plasma frequencies missed the measured ones by 13% in the median and were mostly too high, most of all in the magnets Fe and FeSn, at 1.7 and 2.6 times the measured."}, "notes": ["BoltzTraP2 interpolated the bands from 454 irreducible k-points. The sums over the Fermi surface are at 300 K, without spin–orbit coupling. The plasma frequency is Drude's, unscreened. All electrons are taken to have one mean free path λ, which isn't calculated. Correlations that make electrons heavier are left out.", "The remaining notes are on the crystal's structure and ground state.", "Tm is calculated as trivalent, with its 4f electrons held in the core, so their moment and levels are left out. Its PAW file is pslibrary's, regenerated with an added f projector that was set by agreement with VASP.", "r²SCAN puts grey tin, the reference for Sn, about 0.1 eV per atom too far below white tin, the metal (against the real difference in Mehl et al., arXiv:2010.07168). So a metal's formation energy can be about 0.1 eV too high for each Sn atom, as our fit to measured intermetallics also finds, with a wide scatter. That changes its energy above the hull only where elemental Sn is a competing phase.", "The ground state's values with spin–orbit coupling are our DFT code's without it, plus the changes that VASP finds in r²SCAN, since our DFT code can't add it with our PAW files that hold 4f electrons in the core."], "structure": {"cell": {"a": 4.398, "b": 6.887, "c": 14.49}, "sites": [["Tm", "2a", 0, 0, 0], ["Tm", "4j", 0.5, 0, 0.3687], ["Cu", "8l", 0, 0.3112, 0.3284], ["Sn", "4h", 0, 0.2035, 0.5], ["Sn", "4i", 0, 0, 0.216]], "relaxed_in": "r²SCAN", "starting_structure": "a calculated one from the Materials Project"}, "values": {"plasma_frequency_eV": 3.23, "rms_fermi_velocity_1e5_m_per_s": 6.44, "resistivity_times_mean_free_path_1e-16_ohm_m2": 32.5, "lowest_plasma_frequency_eV": 2.57, "highest_plasma_frequency_eV": 3.93, "resistivity_times_mean_free_path_along_best_axis_1e-16_ohm_m2": 23.5, "resistivity_times_mean_free_path_along_worst_axis_1e-16_ohm_m2": 48.0}, "ground_state": {"method": "r²SCAN", "program": "our DFT code", "energy_above_hull_meV_per_atom": 27, "magnetic_order_without_4f_moments": "none"}, "notes_on_the_results": {"notes": ["The plasma frequency is 3.93 eV along a, 3.04 along b and 2.57 along c, with a root mean square of 3.23. On their own k-mesh, these sums have 0.19 states per eV and atom at the Fermi level.", "The resistivity times λ is 23.5 × 10⁻¹⁶ Ω m² along a, 34.6 along b and 48.0 along c, with a harmonic mean of 32.5."]}, "run_times": {"this_property": ["Our DFT code, r²SCAN single point with band energies, 5 runs (11 atoms, 192 k-points): from 16 s (bands at 77 k-points) to 31 s (bands at 320 k-points) on 16 vCPUs (AMD EPYC), summing to 2.0 min.", "BoltzTraP2, band interpolation and Boltzmann transport, 3 runs (11 atoms, 4 bands): from 4 s (77 irreducible k-points) to 6 s (171 irreducible k-points) on 4 vCPUs (AMD EPYC), summing to 15 s.", "Together these used 33 vCPU-minutes."]}}